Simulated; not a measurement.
{"formula": "Al2Ge2O7", "space_group": "C2/m", "property": "refractive index and optical absorption", "method": {"name": "r²SCAN by independent particles, moved to HSE06's gap, without excitons, local fields, phonons or spin–orbit coupling", "program": "dft", "known_error": "In our tests on 54 crystals with direct gaps over 1.2 eV, it missed the refractive index measured below the gap by 3% on average, while Abbe numbers were about a quarter too high, and absorption near the edge was often only half the measured."}, "notes": ["The remaining notes are on the crystal's structure and ground state.", "The gap in r²SCAN is typically 20 to 30% too narrow, by our tests."], "values": {"refractive_index_at_long_wavelengths": 1.74, "electronic_permittivity": 3.01, "refractive_index_at_589_nm": 1.75, "refractive_index_at_589_nm_by_polarisation": {"at 39° from a": 1.74, "along b": 1.74, "at 27° from c": 1.78}, "birefringence_at_long_wavelengths": 0.033, "birefringence_at_589_nm": 0.035, "abbe_number": 63, "onset_of_direct_absorption_at_1_per_μm_eV": 6.0, "onset_above_band_gap_eV": 0.3, "onset_of_direct_absorption_at_10_per_μm_eV": 6.96, "direct_absorption_at_589_nm_per_μm": 0, "efficiency_of_an_ideal_solar_cell_0.5_μm_thick_by_direct_absorption_percent": 0.0}, "structure": {"cell": {"a": 5.969, "b": 8.294, "c": 4.853, "beta": 102.15}, "sites": [["Al", "4g", 0, 0.3116, 0], ["Ge", "4i", 0.25, 0, 0.39], ["O", "2c", 0, 0, 0.5], ["O", "4i", 0.43, 0, 0.7416], ["O", "8j", 0.2336, 0.1797, 0.1958]], "relaxed_in": "r²SCAN", "starting_structure": "a calculated one from the Open Quantum Materials Database"}, "ground_state": {"method": "r²SCAN", "program": "dft", "energy_above_hull_meV_per_atom": 123, "magnetic_order": "none"}, "notes_on_the_results": {"notes": ["Every transition is moved up by 1.12 eV, which makes the least direct gap 5.75 eV, as in HSE06. The band gap in HSE06 is 5.70 eV, and without phonons nothing is absorbed between the two.", "The transition across r²SCAN's least direct gap, at Γ, is weak: its Kane energy 2|p|²/m is 0.75 eV, as a mean over polarisations. The first transition at that point whose mean Kane energy is 1 eV or more lies 0.25 eV higher.", "Some polarisation reaches 1 per μm at 5.82 eV, and at 6.21 eV all of them do, a spread of 0.39 eV. The first polarisation lies along b and the last at 22° from a, 90° apart.", "Up to 13 eV, the mean ε₂, smoothed by 0.1 eV, has a peak of 1.8 at 8.2 eV.", "The onsets share the error of HSE06's gap. In our tests on crystals other than halides to which it gave 4 to 6 eV, HSE06 missed 14 measured band gaps by 0.4 eV on average, nearly always too narrow, and 28 edges of absorption by as much, either way.", "The remaining notes are on the crystal's structure and ground state.", "Another structure of this formula, a measured one (COD 1001676) in space group C2/c, lies 95 meV per atom below the crystal."]}, "run_times": {"this_property": ["HSE06 single point with band energies (11 atoms, 48 k-points, bands at 4 k-points): 12 s on 16 vCPUs (AMD EPYC).", "r²SCAN single point with independent-particle optics, 2 runs (11 atoms, 144 k-points): 9 s (1 k-point for the optics, 20 empty bands) and 2.4 min (29 empty bands, k·p interpolation between the k-points) on 4 vCPUs (AMD EPYC).", "Together these used 13 vCPU-minutes."]}}